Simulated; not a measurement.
{"formula": "Ba5Sc6O14", "space_group": "Cmc2_1", "property": "refractive index and optical absorption", "method": {"name": "r²SCAN by independent particles, moved to HSE06's gap, without excitons, local fields, phonons or spin–orbit coupling", "program": "dft", "known_error": "In our tests on 54 crystals with direct gaps over 1.2 eV, it missed the refractive index measured below the gap by 3% on average, while Abbe numbers were about a quarter too high, and absorption near the edge was often only half the measured."}, "notes": ["The remaining notes are on the crystal's structure and ground state.", "The gap in r²SCAN is typically 20 to 30% too narrow, by our tests."], "values": {"refractive_index_at_long_wavelengths": 1.83, "electronic_permittivity": 3.35, "refractive_index_at_589_nm": 1.86, "refractive_index_at_589_nm_by_polarisation": {"along a": 1.87, "along b": 1.85, "along c": 1.87}, "birefringence_at_long_wavelengths": 0.019, "birefringence_at_589_nm": 0.018, "abbe_number": 37, "onset_of_direct_absorption_at_1_per_μm_eV": 5.31, "onset_above_band_gap_eV": 0.24, "onset_of_direct_absorption_at_10_per_μm_eV": 6.24, "direct_absorption_at_589_nm_per_μm": 0, "efficiency_of_an_ideal_solar_cell_0.5_μm_thick_by_direct_absorption_percent": 0.0}, "structure": {"cell": {"a": 12.933, "b": 12.187, "c": 11.664}, "sites": [["Ba", "4a", 0, 0.0198, 0], ["Ba", "8b", 0.1402, 0.3266, 0.0441], ["Ba", "8b", 0.1563, 0.3769, 0.4769], ["Sc", "4a", 0, 0.2021, 0.2934], ["Sc", "4a", 0, 0.487, 0.7674], ["Sc", "8b", 0.1412, 0.1496, 0.7326], ["Sc", "8b", 0.242, 0.0985, 0.2647], ["O", "4a", 0, 0.1326, 0.6734], ["O", "4a", 0, 0.1955, 0.1278], ["O", "4a", 0, 0.3609, 0.3285], ["O", "4a", 0, 0.4976, 0.6005], ["O", "8b", 0.1274, 0.1455, 0.3682], ["O", "8b", 0.1287, 0.4363, 0.8491], ["O", "8b", 0.1566, 0.1467, 0.8989], ["O", "8b", 0.218, 0.2775, 0.6644], ["O", "8b", 0.2214, 0.0269, 0.6597]], "relaxed_in": "r²SCAN", "starting_structure": "a calculated one from the Alexandria database"}, "ground_state": {"method": "r²SCAN", "program": "dft", "energy_above_hull_meV_per_atom": 128, "magnetic_order": "none"}, "notes_on_the_results": {"notes": ["Every transition is moved up by 0.90 eV, which makes the least direct gap 5.07 eV, as in HSE06. That is also its band gap, to within 0.02 eV.", "The transition across r²SCAN's least direct gap, at Γ, is forbidden or nearly so: its Kane energy 2|p|²/m is under 0.01 eV. The first transition at that point whose mean Kane energy is 1 eV or more lies 1.48 eV higher.", "Some polarisation reaches 1 per μm at 5.24 eV, and at 5.76 eV all of them do, a spread of 0.53 eV. By axis, it is first reached at 5.28 eV along a, 5.24 eV along b and 5.76 eV along c.", "Up to 12 eV, the mean ε₂, smoothed by 0.1 eV, has a peak of 5.8 at 8.1 eV.", "The onsets share the error of HSE06's gap. In our tests on crystals other than halides to which it gave 4 to 6 eV, HSE06 missed 14 measured band gaps by 0.4 eV on average, nearly always too narrow, and 28 edges of absorption by as much, either way."]}, "run_times": {"this_property": ["HSE06 single point with band energies (50 atoms, 8 k-points, bands at 5 k-points): 1.9 min on 32 vCPUs (AMD EPYC).", "r²SCAN single point with independent-particle optics (50 atoms, 32 k-points, 490 bands, k·p interpolation between the k-points): 2.2 min on 16 vCPUs (AMD EPYC).", "r²SCAN single point with independent-particle optics (50 atoms, 32 k-points, 1 k-point for the optics, 207 empty bands): 88 s on 16 vCPUs (AMD EPYC).", "Together these used 2.0 vCPU-hours."]}}